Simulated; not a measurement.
{"formula": "Ca2YW2O8(AsO4)", "space_group": "I4_1/a", "property": "band gap under pressure", "method": {"name": "r²SCAN, from cells of slightly less and more volume with the shape and atoms relaxed, at 0 K", "program": "dft", "known_error": "In our tests of r²SCAN on nine mostly stiff crystals without moments, the gap's dE/d ln V was on average 1.0 eV from the measured one and its dE/dP 7 meV per GPa, though a soft crystal's error per GPa can be many times that."}, "notes": ["The slopes leave out spin–orbit coupling, which can change them.", "The remaining notes are on the crystal's structure and ground state.", "In a wide-gap oxide of Ti, V, Nb, Ta, Mo or W, the gap in r²SCAN is typically 0 to 15% below the measured edge of absorption, by our tests."], "caution": "Some of these results are doubtful; see the notes after them.", "structure": {"origin_choice": 2, "cell": {"a": 5.144, "c": 33.953}, "sites": [["Ca", "8e", 0, 0.25, 0.4591], ["Y", "4a", 0, 0.25, 0.125], ["W", "8e", 0, 0.25, 0.2978], ["As", "4b", 0, 0.25, 0.625], ["O", "16f", 0.1345, 0.0089, 0.2665], ["O", "16f", 0.1592, 0.474, 0.071], ["O", "16f", 0.1852, 0.0427, 0.5976]], "relaxed_in": "r²SCAN", "starting_structure": "a measured one from the Crystallography Open Database"}, "values": {"gap_slope_with_pressure_meV_per_GPa": 6.3, "gap_slope_with_log_volume_eV": -0.69, "least_direct_gap_slope_with_log_volume_eV": null, "hydrostatic_bulk_modulus_GPa": 110}, "ground_state": {"method": "r²SCAN", "program": "dft", "energy_above_hull_meV_per_atom": 0, "band_gap_eV": 4.34, "band_gap_with_spin_orbit_eV": 4.32, "magnetic_order": "none"}, "notes_on_the_results": {"notes": ["With 2% less and more volume (steps of 0.02 in ln V), and the shape and atoms relaxed, the pressure changes by +2.32 and −2.09 GPa, which is a bulk modulus of 110 GPa. Each 1% of volume changes a by 0.27% and c by 0.45%.", "The r²SCAN gap changes by +14 meV when squeezed and by −13 meV when stretched, so dE/d ln V is −0.69 eV and dE/dP is 6.3 meV per GPa.", "The least direct gap is given no slope, since the cell folds the bands of a smaller one.", "A slope of under 1 eV in the volume is within the method's error, so even its sign is unsure."]}, "run_times": {"this_property": ["r²SCAN relaxation in a fixed cell, 5 runs (36 atoms, 100 k-points): from 26 s (3 steps) to 45 s (6 steps) on 16 vCPUs (AMD EPYC), summing to 2.8 min.", "r²SCAN single point with band energies, 3 runs (36 atoms, 25 k-points, bands at 35 k-points): 18 to 21 s each on 16 vCPUs (AMD EPYC), summing to 58 s.", "Together these used 60 vCPU-minutes."]}}